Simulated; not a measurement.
{"formula": "BiB2O4F", "space_group": "P3_2", "property": "point defect", "of": {"defect": "N on O's site", "site": ["O", "3a", 0.1529, 0.3528, 0.6007]}, "method": {"name": "r²SCAN supercell at one k-point, searched from several starting structures in PBEsol, relaxed in VASP, given its energies by single points in our DFT code, corrected for its size, and set against HSE06's band edges", "program": "VASP 6.6.1 for the supercells' structures, with our DFT code for their energies, our DFT code for the band edges and the permittivity, and pydefect 0.10.1 for the correction", "known_error": "Twenty-four acceptors' levels were 0.26 eV from measured ones on average, and mostly too deep; formation energies were 0.5 eV off for Schottky and Frenkel pairs, nearly all in halides, and a like calculation of neutral oxygen vacancies was 0.8 eV off. All those tests but the oxygen vacancies' had VASP's energies for the supercells, and not our DFT code's. The cells weren't relaxed again in our DFT code, which would usually change the energies only slightly. A capture's relaxation and emission peak are more sensitive to that."}, "notes": ["The remaining notes are on the crystal's structure and ground state.", "With spin–orbit coupling a gap in r²SCAN is usually too narrow, so it needn't be nearer the real one than the gap without."], "caution": "Some of these results are doubtful; see the notes after them.", "values": {"host_band_gap_eV": 5.95, "stable_charges": [1, 0, -1], "transition_levels": [{"charges": "+1/0", "above_valence_band_eV": null, "below_conduction_band_eV": null}, {"charges": "0/-1", "above_valence_band_eV": 2.05, "below_conduction_band_eV": 3.9}], "formation_energy_with_fermi_level_at_valence_band_top_eV": {"+1": null, "0": 3.04, "-1": 5.08}, "formation_energy_with_fermi_level_in_mid_gap_eV": 2.11, "growth_for_these_energies": {"favours_the_defect": "most", "chemical_potentials_from_elements_at_0_K_eV": {"N": -1.03, "O": -2.76}, "in_equilibrium_with": ["elemental Bi", "N₂ gas at 1000 K and 1 bar", "solid BiF₃ from the Materials Project", "solid B₂O₃ from the Materials Project"]}, "unpaired_electrons": {"+1": null, "0": 1, "-1": 0}, "capture_of_a_carrier": {"charge_before": 0, "captures": "electron", "zero_phonon_line_eV": 3.9, "relaxation_energy_eV": 1.29, "mean_phonon_energy_meV": 80, "huang_rhys_factor": null, "classical_barrier_to_nonradiative_capture_eV": 1.32, "emission_peak_if_radiative_eV": 2.61, "emission_width_at_300_K_eV": 0.79}}, "structure": {"cell": {"a": 6.722, "c": 6.47}, "sites": [["Bi", "3a", 0.0393, 0.4331, 0], ["B", "3a", 0.017, 0.3965, 0.4506], ["B", "3a", 0.0237, 0.9035, 0.0018], ["O", "3a", 0.0375, 0.0946, 0.886], ["O", "3a", 0.149, 0.5914, 0.3149], ["O", "3a", 0.1529, 0.3528, 0.6007], ["O", "3a", 0.3108, 0.1089, 0.6404], ["F", "3a", 0.5763, 0.1445, 0.9025]], "relaxed_in": "r²SCAN", "starting_structure": "a measured one from the Crystallography Open Database"}, "ground_state": {"method": "r²SCAN", "program": "our DFT code", "energy_above_hull_meV_per_atom": 0, "magnetic_order": "none"}, "notes_on_the_results": {"notes": ["Charges from +1 to −1 were calculated, in a supercell of 72 atoms whose images lie 9.3 Å apart. There, at one mean-value k-point, away from Γ, VASP relaxed twelve defect structures with PBEsol, and then, with r²SCAN, the best at each charge that the defect held. A relaxation stops, often at its first step in the second functional, once it is predicted to gain under 4 meV more in the first or 8 meV in the second, and that gain is counted. One that runs out of steps may have up to 50 meV left. The size correction (after Kumagai and Oba) uses a static permittivity of 12.3 to 14.9 by axis. Of three sites it is on the one that is lowest at a charge of −1, by 0.40 and 0.54 eV in PBEsol. Its other charges were started only there, and on another site its levels may differ. Of the four sites that O has, only three were calculated.", "Aligned by the mean electrostatic potential, HSE06's valence-band top lies 0.77 eV below r²SCAN's, and its conduction-band bottom 0.26 eV above r²SCAN's, whose gap is 4.92 eV with the supercell's settings. These values leave out spin–orbit coupling, which narrows the ground state's gap by 0.91 eV. Unless it is said below, a deep level stays put while those edges move, so its depth changes by that edge's shift.", "The formation energies and levels are from single points in our DFT code with r²SCAN, at the same k-point, on the structures that VASP relaxed: the perfect cell's and the defect's at charges of +1, 0 and −1. The elements' energies are our DFT code's too, as the chemical potentials are. The structures, the spins, the orbitals that decide which states count and the relaxation that follows a capture are VASP's. So are r²SCAN's own gap and band edges above, and the energy by which the perfect crystal traps a carrier, which therefore compares only roughly with the energies here.", "At a charge of −1, it has 2 B at 1.50 Å and 1 Bi at 2.26 Å, where O had 2 B at 1.47 Å. At a charge of 0, with one unpaired electron and 68% of the atoms' spin on one N, it has 2 B at 1.53 Å, where O had 2 B at 1.47 Å. At a charge of +1, it has 2 B at 1.49 to 1.58 Å and 1 F at 1.55 Å, where O had 2 B at 1.47 Å, and one F atom has moved 0.9 Å towards the defect's site.", "At a charge of 0 the defect can capture an electron from the conduction-band bottom, which frees 3.90 eV. The atoms then move, by 4.4 amu^½ Å in mass-weighted distance, and give 1.29 eV to phonons, so the emission peaks at 2.61 eV. Of that relaxation, 0.46 eV is the correction for the cell's size, mostly for the ions' polarisation beyond it. The motion and its forces are only those within the cell. By the forces that set off that motion, the phonons' mean energy is 80 meV, and so the Huang–Rhys factor is 16. That makes the band 0.76 eV wide at half its height in the cold, and 0.79 eV at 300 K. The two states' parabolas cross 1.3 eV up, which is the classical barrier to capture without light. Any error in HSE06's gap passes into these energies. Stiff modes rule the phonons' mean energy, and far softer ones the atoms' motion, so that Huang–Rhys factor can't be trusted. The electron is taken from its band's edge, though by this method it first traps itself in this crystal, by 1.07 eV, which would lower the zero-phonon line by as much. In our tests in GaN, this method's emission peaks were 0.15 to 0.9 eV too low.", "F₂, N₂ and O₂ are taken as no richer than at 1000 K and 1 bar, and all else is at 0 K. With the Fermi level less than 0.87 eV below the conduction-band bottom its energy is below zero, so it would form until it had pushed the Fermi level back.", "The level (+1/0) lies inside r²SCAN's own valence band, and would leave the gap if it moved with that edge to HSE06's. By this method, the last hole at a charge of +1 is bound hardly more deeply, if at all, than one that traps itself in the perfect crystal, which gains 0.90 eV with its self-interaction avoided. So it may belong or pass to the host, and that charge may not be stable. Only the nearest neighbours are listed, so longer bonds may be left out. In such a compound of Bi, HSE06's gap may be too wide as well as too narrow, and the levels' depths err with it. The edges' error also passes into the formation energies of charged states, and of those with a shallow or localised carrier.", "With two or more holes, this defect may have a lower structure than the search found, since the atoms around it can then bond or move in more ways than were tried. So the values that this is likeliest to change aren't given, and the others are for the structures that were found.", "The remaining notes are on the crystal's structure and ground state.", "Without spin–orbit coupling, a wide gap in r²SCAN of an oxide of Bi is typically within about 10% of the measured edge of absorption."]}, "run_times": {"this_property": ["Our DFT code, r²SCAN single point, 5 runs: from 18 s (24 atoms, 4×4×4 k-mesh) to 49 s (72 atoms, 1 k-point, charged cell) on 4 vCPUs, summing to 2.7 min.", "Our DFT code, HSE06 single point with band energies (24 atoms, 3×3×3 k-mesh, bands at 4 k-points): 93 s on 16 vCPUs (AMD EPYC).", "Our DFT code, r²SCAN single point with band energies (24 atoms, 96 k-points, bands at 4 k-points): 23 s on 4 vCPUs (AMD EPYC).", "Our DFT code, r²SCAN DFPT Γ-point phonons, permittivity and Born charges with their ground state (24 atoms, 4×4×4 k-mesh, further k-points of its own for the field's response): 48 s on 16 vCPUs (AMD EPYC).", "pydefect, finite-size charge corrections, 13 runs: 2 to 3 s each on 4 vCPUs (AMD EPYC), summing to 35 s.", "Its runs, timed or not, include those on the perfect crystal, and any on an element, but not those behind its hull of competing phases."]}}